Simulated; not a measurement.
{"formula": "MgAlF6", "space_group": "Fm-3m", "property": "electric field gradients and quadrupole couplings", "method": {"name": "r²SCAN", "program": "dft", "known_error": "In our tests on 74 crystals, none a known magnet or with a U, 83 quadrupole couplings lay typically 10% from the measured ones, but small ones can be far off, and in four salts with nearly degenerate d orbitals Fe's Mössbauer splittings were mostly 1.6 to 3 times too large."}, "notes": ["The gradients are for atoms at rest. Vzz is the tensor's principal value of largest size.", "The gradients are those of the magnetic state, whose order, uneven filling of the orbitals or slight distortion can give a site a gradient or an asymmetry that the structure's symmetry forbids. Where it makes a site's atoms differ, the largest is given.", "The remaining notes are on the crystal's structure and ground state.", "r²SCAN can give a metal moments that are too large, or that the real one lacks, and can choose the wrong order."], "caution": "The crystal's structure or ground state is in some doubt; see the notes after the results.", "values": {"sites": {"Mg": {"Vzz_1e21_V_per_m2": 0.0}, "Al": {"Vzz_1e21_V_per_m2": 0.0}, "F": {"Vzz_1e21_V_per_m2": 4.67, "asymmetry": 0.0, "Vzz_axis": "along ⟨100⟩ (along its bonds to Al and Mg)"}}}, "structure": {"cell": {"a": 7.504}, "sites": [["Mg", "4a", 0, 0, 0], ["Al", "4b", 0.5, 0.5, 0.5], ["F", "24e", 0.2615, 0, 0]], "relaxed_in": "r²SCAN", "starting_structure": "a calculated one from the Alexandria database"}, "ground_state": {"method": "r²SCAN", "program": "dft", "energy_above_hull_meV_per_atom": 119, "magnetic_order": "ferromagnetic"}, "notes_on_the_results": {"notes": ["Among the atoms of F, Vzz lies along 3 different directions.", "By Löwdin's projections, F's p orbital along the axis of Vzz holds 1.88 electrons, and the two across it 1.88 each on average. These counts move charge from anions to cations, so they compare only between sites with like neighbours, and to about 0.03 electron. In our tests an imbalance of under 0.2 electron followed the gradient poorly.", "The remaining notes are on the crystal's structure and ground state.", "The crystal's carriers and moments are those of holes in its anions' p bands. A functional without exact exchange spreads such holes too far, and so can a hybrid on the same symmetric structure. A real crystal would probably trap them, on single anions or in bonds between two, and not be a magnetic metal."]}, "run_times": {"this_property": ["r²SCAN single point with electric field gradients (8 atoms, 16×16×16 k-mesh, spin-polarised): 13 s on 16 vCPUs (AMD EPYC).", "r²SCAN single point with electric field gradients (8 atoms, 12×12×12 k-mesh, spin-polarised): 19 s on 4 vCPUs (AMD EPYC).", "r²SCAN single point (8 atoms, 1,024 k-points, spin-polarised): 15 s on 4 vCPUs (AMD EPYC).", "Together these used 5.7 vCPU-minutes."]}}